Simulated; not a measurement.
{"formula": "Ca2O(SO4)", "space_group": "C2/m", "property": "phonon spectrum", "method": {"name": "harmonic phonons by finite displacements in r²SCAN", "program": "Our DFT code for the forces and phonopy 4.13 for the dynamical matrices, with our own scripts for the force constants, their interpolation and the sums", "known_error": "In our tests of r²SCAN, 11 of 136 crystals with a measured structure had an imaginary mode, and in 7 crystals whose lowest mode was at 20i to 73i cm⁻¹, VASP's lay within 9 cm⁻¹ of it. Those tests had phonopy's usual interpolation, and not this one, which hasn't been tested against measurement. It's least sure for the softest sound waves, which it can make too stiff or too soft, above all in layers, chains or molecules."}, "notes": ["The force constants are from frozen waves at 6 distinct wavevectors, on a superlattice that is at least 11 Å across.", "The LO–TO splitting is from Born charges and ε∞ found by perturbation theory in our DFT code with r²SCAN.", "The optical frequencies at Γ are without the shift of the longitudinal modes.", "The zone's boundary is listed only where a wave doubles the cell.", "A negative frequency is an imaginary one.", "Wavevectors q are in the reciprocal axes of the conventional cell.", "The remaining notes are on the crystal's structure and ground state.", "The gap in r²SCAN is typically 20 to 30% too narrow, by our tests."], "caution": "Some of these results are doubtful; see the notes after them.", "structure": {"cell": {"a": 12.158, "b": 5.533, "c": 6.926, "beta": 110.62}, "sites": [["Ca", "4i", 0.0076, 0, 0.7697], ["Ca", "4i", 0.3537, 0, 0.8845], ["S", "4i", 0.3147, 0, 0.3562], ["O", "4g", 0, 0.2495, 0], ["O", "4i", 0.1957, 0, 0.3654], ["O", "4i", 0.4019, 0, 0.5664], ["O", "8j", 0.1712, 0.2818, 0.7617]], "relaxed_in": "r²SCAN", "starting_structure": "a calculated one from the Open Quantum Materials Database"}, "values": {"has_imaginary_modes": true, "most_imaginary_frequency_cm-1": -41, "most_imaginary_at": "q = (0, 0, 1/2)", "highest_frequency_cm-1": 1238, "optical_frequencies_at_gamma_cm-1": [12, 39, 82, 89, 94, 96, 111, 130, 142, 146, 151, 172, 182, 189, 196, 200, 245, 245, 266, 283, 362, 368, 407, 428, 432, 437, 440, 454, 493, 517, 589, 600, 605, 606, 619, 620, 634, 972, 979, 1017, 1037, 1121, 1133, 1155, 1173], "highest_longitudinal_frequency_at_gamma_cm-1": 1238, "frequencies_at_zone_boundary_cm-1": {"q = (0, 0, 1/2)": [-41, -28, 46, 49, 54, 55, 104, 109, 121, 126, 129, 141, 145, 172, 172, 190, 198, 202, 212, 239, 254, 263, 281, 355, 368, 408, 422, 438, 443, 443, 455, 481, 578, 590, 599, 608, 614, 618, 623, 636, 976, 978, 1019, 1036, 1126, 1148, 1154, 1220], "q = (1, 0, 1/2)": [-40, -27, 51, 64, 95, 99, 103, 109, 118, 134, 140, 147, 151, 155, 170, 170, 178, 184, 204, 237, 258, 281, 290, 353, 365, 411, 431, 431, 442, 449, 458, 493, 536, 588, 601, 602, 612, 614, 631, 640, 975, 980, 1019, 1036, 1140, 1146, 1162, 1203], "q = (1, 0, 0)": [-34, -30, 59, 70, 76, 84, 97, 104, 107, 120, 142, 145, 148, 154, 165, 176, 177, 179, 198, 240, 246, 291, 295, 360, 365, 410, 424, 434, 444, 446, 471, 514, 523, 587, 602, 606, 610, 621, 630, 635, 973, 979, 1016, 1040, 1120, 1141, 1152, 1233], "q = (1/2, 1/2, 1/2)": [-4, 52, 84, 88, 96, 107, 111, 117, 124, 128, 136, 147, 160, 166, 172, 180, 182, 191, 194, 230, 260, 260, 322, 338, 394, 418, 423, 434, 448, 459, 467, 518, 556, 559, 596, 597, 604, 609, 629, 631, 971, 972, 1059, 1063, 1123, 1143, 1158, 1177], "q = (1/2, 1/2, 0)": [11, 71, 71, 76, 80, 99, 104, 116, 126, 138, 139, 150, 154, 156, 165, 166, 185, 191, 196, 218, 228, 270, 326, 350, 394, 415, 428, 431, 448, 458, 480, 503, 562, 566, 601, 602, 607, 608, 625, 630, 972, 972, 1069, 1075, 1115, 1125, 1166, 1177]}, "dispersion_cm-1": {"(ζ, 0, 0)": {"ζ = 0": [0, 0, 0, 12, 39, 82, 89, 94, 96, 111, 130, 142, 147, 151, 172, 184, 196, 198, 200, 245, 266, 274, 283, 362, 368, 407, 428, 437, 440, 454, 457, 513, 547, 589, 600, 605, 608, 620, 629, 634, 972, 979, 1017, 1037, 1125, 1133, 1155, 1235], "ζ = 1/2*": [-36, 17, 31, 66, 78, 80, 86, 95, 104, 114, 135, 138, 143, 157, 170, 173, 184, 197, 202, 232, 269, 282, 287, 361, 366, 409, 425, 437, 443, 447, 465, 514, 535, 588, 601, 605, 610, 620, 630, 636, 972, 979, 1016, 1039, 1120, 1144, 1149, 1234], "ζ = 2/3*": [-37, -14, 42, 70, 77, 86, 92, 105, 106, 109, 136, 139, 149, 162, 163, 169, 181, 195, 197, 231, 262, 288, 289, 360, 366, 410, 424, 436, 445, 445, 468, 514, 529, 587, 601, 605, 610, 620, 630, 636, 972, 979, 1016, 1039, 1120, 1144, 1149, 1234], "ζ = 1": [-34, -30, 59, 70, 76, 84, 97, 104, 107, 120, 142, 145, 148, 154, 165, 176, 177, 179, 198, 240, 246, 291, 295, 360, 365, 410, 424, 434, 444, 446, 471, 514, 523, 587, 602, 606, 610, 621, 630, 635, 973, 979, 1016, 1040, 1120, 1141, 1152, 1233]}, "(0, ζ, 0)": {"ζ = 0": [0, 0, 0, 12, 58, 82, 94, 96, 111, 130, 142, 142, 146, 154, 172, 182, 189, 196, 200, 245, 245, 266, 283, 362, 368, 407, 428, 432, 440, 454, 493, 517, 538, 600, 601, 605, 606, 619, 620, 634, 972, 979, 1037, 1098, 1121, 1133, 1155, 1173], "ζ = 1/4*": [-34, 43, 59, 72, 82, 88, 98, 102, 123, 132, 133, 140, 149, 160, 169, 173, 193, 195, 204, 229, 244, 250, 308, 355, 380, 412, 422, 440, 440, 455, 486, 511, 545, 599, 603, 604, 605, 611, 621, 632, 970, 976, 1052, 1095, 1120, 1126, 1162, 1168], "ζ = 1/2*": [16, 64, 67, 73, 94, 94, 109, 110, 126, 136, 143, 150, 153, 155, 161, 175, 185, 191, 203, 204, 242, 260, 326, 351, 392, 416, 423, 439, 446, 457, 479, 502, 561, 568, 595, 604, 609, 611, 626, 630, 972, 972, 1067, 1080, 1119, 1122, 1156, 1182], "ζ = 1": [-34, -30, 59, 70, 76, 84, 97, 104, 107, 120, 142, 145, 148, 154, 165, 176, 177, 179, 198, 240, 246, 291, 295, 360, 365, 410, 424, 434, 444, 446, 471, 514, 523, 587, 602, 606, 610, 621, 630, 635, 973, 979, 1016, 1040, 1120, 1141, 1152, 1233]}, "(0, 0, ζ)": {"ζ = 0": [0, 0, 0, 12, 39, 82, 89, 94, 96, 125, 130, 142, 151, 172, 175, 189, 196, 200, 213, 245, 245, 266, 283, 362, 368, 407, 428, 434, 437, 440, 454, 493, 580, 589, 600, 605, 615, 620, 623, 634, 976, 979, 1017, 1037, 1133, 1141, 1155, 1220], "ζ = 1/4*": [-46, 20, 28, 50, 54, 66, 82, 92, 119, 126, 138, 148, 151, 170, 173, 180, 192, 201, 219, 241, 251, 265, 282, 359, 368, 407, 425, 437, 439, 442, 454, 488, 578, 590, 599, 607, 614, 620, 623, 635, 976, 979, 1018, 1037, 1129, 1145, 1155, 1220], "ζ = 1/3*": [-47, 10, 37, 50, 57, 60, 91, 98, 123, 125, 135, 145, 152, 170, 171, 184, 194, 201, 217, 240, 252, 264, 282, 357, 368, 408, 424, 438, 441, 443, 455, 485, 578, 590, 599, 607, 614, 619, 623, 636, 976, 978, 1018, 1037, 1128, 1147, 1155, 1220], "ζ = 1/2": [-41, -28, 46, 49, 54, 55, 104, 109, 121, 126, 129, 141, 145, 172, 172, 190, 198, 202, 212, 239, 254, 263, 281, 355, 368, 408, 422, 438, 443, 443, 455, 481, 578, 590, 599, 608, 614, 618, 623, 636, 976, 978, 1019, 1036, 1126, 1148, 1154, 1220]}}, "density_of_states": {"bin_width_cm-1": 100, "percent_of_modes": [12, 24, 9, 6, 13, 7, 11, 0, 0, 4, 4, 8, 1], "percent_imaginary": 1.1}, "mean_frequency_cm-1": null, "zero_point_energy_meV_per_atom": null, "vibrational_entropy_J_per_K_mol_atoms": null, "isochoric_heat_capacity_J_per_K_mol_atoms": null}, "ground_state": {"method": "r²SCAN", "program": "our DFT code", "energy_above_hull_meV_per_atom": 99, "magnetic_order": "none"}, "notes_on_the_results": {"notes": ["For the interpolation, each force constant, apart from the dipoles' part, which is summed by Ewald's method, is shared among its pair's periodic images, with weights that fall as the seventh power of their distance, and the shares are then adjusted to meet Born and Huang's conditions of rotational invariance and zero stress. That leaves the modes at the superlattice's own wavevectors as they were calculated.", "There are imaginary modes at 4 of the 6 wavevectors that were calculated. The lowest calculated mode is 41i cm⁻¹ at q = (0, 0, 1/2). It has 66% of its kinetic energy on Ca and 30% on O, and moves the atoms mostly along b. Ca moves furthest. So the crystal would distort at 0 K, unless zero-point motion prevents it. Heat can make such a structure stable, which harmonic phonons can't show. The interpolation between the waves goes down to 55i cm⁻¹, which may be its own error.", "The sums over the modes don't count as values, since they need every mode to be real. With every imaginary mode, which is 1.1% of all, taken as a real one of the same size, the sums over the zone give a mean frequency of 433 cm⁻¹, a zero-point energy of 80.4 meV per atom, and at 298 K an entropy of 21.2 and a heat capacity of 17.4 J/(K·mol of atoms). The lowest gap in the spectrum runs from 330 to 336 cm⁻¹.", "The dispersion's lines are in the reciprocal axes of the conventional cell, and run from Γ up to the wave that doubles the primitive cell. A point with * is interpolated, which is least sure for the lowest branches, and can make a real mode imaginary, or an imaginary one real. At ζ = 0 the longitudinal modes have their shift for that direction. A mode with * that lies below the lowest calculated one may be the interpolation's own error. Here the interpolation may well make the lowest modes too soft."]}, "run_times": {"this_property": ["Our DFT code, r²SCAN single point, 31 runs (16 atoms, 48 k-points): 7 to 23 s each on 4 vCPUs, summing to 7.4 min.", "Our DFT code, r²SCAN single point, 94 runs (32 atoms, 24 k-points): 5 to 29 s each on 16 vCPUs, summing to 19 min.", "Our DFT code, r²SCAN DFPT permittivity and Born charges with their ground state (16 atoms, 48 k-points, further k-points of its own for the field's response): 18 s on 16 vCPUs (Intel Xeon).", "phonopy, phonon spectrum and thermal properties from given force constants (16 atoms): 19 s on 4 vCPUs (Intel Xeon).", "phonopy, phonon spectrum and thermal properties from given force constants (16 atoms): 58 s on 1 vCPU (Intel Xeon).", "phonopy, phonon density of states from given force constants (16 atoms): 23 s on 1 vCPU (Intel Xeon).", "phonopy, phonon dispersion from given force constants (16 atoms): 1 s on 1 vCPU (Intel Xeon).", "Together these used 5.6 vCPU-hours."]}}